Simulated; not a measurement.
{"formula": "Sr2GeI6", "space_group": "R-3m", "property": "effective masses", "method": {"name": "r²SCAN+rVV10 without spin–orbit coupling or phonons, as the bare bands' conductivity masses, averaged over each edge's carriers at 300 K", "program": "The DFT code and BoltzTraP2 26.3.1", "known_error": "In our tests against HSE06 with spin–orbit coupling, r²SCAN's mean masses were 8% off for the electrons of 12 semiconductors and 13% off for the holes of nine, which were mostly too light."}, "notes": ["A carrier's mass is the harmonic mean over directions.", "The distance to the next band is the least at one k-point, among the states within 0.1 eV of the edge.", "Spin–orbit coupling on its heavy atoms can change the masses markedly.", "Values are capped at 50 mₑ. A heavier mass is only rough, and the interpolation's noise can make it far too light.", "Coordinates of k are in the reciprocal axes of the conventional cell.", "The remaining notes are on the crystal's structure and ground state.", "The gap of a halide in r²SCAN+rVV10 is typically 25 to 35% too narrow, by our tests."], "structure": {"cell": {"a": 4.546, "c": 62.953}, "sites": [["Sr", "6c", 0, 0, 0.4426], ["Ge", "3a", 0, 0, 0], ["I", "6c", 0, 0, 0.0789], ["I", "6c", 0, 0, 0.1937], ["I", "6c", 0, 0, 0.3079]], "relaxed_in": "r²SCAN+rVV10", "starting_structure": "a calculated one, made by putting other elements into a structure from the Materials Project or the Crystallography Open Database and relaxing it with the learned potential PET-OMat"}, "values": {"electron_mass_mₑ": 0.43, "electron_masses_by_direction_mₑ": {"in the ab plane": 0.28, "along c": "over 50"}, "electron_density_of_states_mass_mₑ": 0.65, "effective_density_of_conduction_states_at_300_K_per_cm3": 1.3e+19, "conduction_bottom_at": "zone-boundary point k = (0, 0, 1.5)", "distance_to_the_next_conduction_band_eV": 0.77, "hole_mass_mₑ": 1.5, "hole_masses_by_direction_mₑ": {"in the ab plane": 1.0, "along c": "over 50"}, "hole_density_of_states_mass_mₑ": 2.7, "effective_density_of_valence_states_at_300_K_per_cm3": 1.1e+20, "valence_top_at": "near k = (0.33, 0.33, 0)", "distance_to_the_next_valence_band_eV": 0.68}, "ground_state": {"method": "r²SCAN+rVV10", "program": "dft", "energy_above_hull_meV_per_atom": 37, "magnetic_order": "none"}, "notes_on_the_results": {"notes": ["Electrons, whose edge lies at the zone-boundary point k = (0, 0, 1.5): 0.28 mₑ in the ab plane and 220 along c, with a harmonic mean of 0.43. Their density-of-states mass, with all bands and valleys, is 0.65 mₑ. At the edge's own wavevector, the next band lies 0.86 eV higher. Among the states within 0.1 eV of the edge, that vertical distance falls to about 0.77 eV.", "Holes, whose edge lies at a point near k = (0.33, 0.33, 0): 1.00 mₑ in the ab plane and over 6700 along c, with a harmonic mean of 1.50. Their density-of-states mass, with all bands and valleys, is 2.65 mₑ. At the edge's own wavevector, the next band lies 0.95 eV lower. Among the states within 0.1 eV of the edge, that vertical distance falls to about 0.68 eV."]}, "run_times": {"this_property": ["r²SCAN+rVV10 single point with band energies, 2 runs (9 atoms, 25 k-points): 9 s (bands at 1 k-point) and 17 s (bands at 21 k-points) on 4 vCPUs (Intel Xeon).", "r²SCAN+rVV10 single point with band energies, 5 runs (9 atoms, 25 k-points): from 11 s (bands at 64 k-points) to 32 s (bands at 320 k-points) on 16 vCPUs (Intel Xeon), summing to 92 s.", "BoltzTraP2, band interpolation and Boltzmann transport (9 atoms, 3 bands, 399 irreducible k-points): 8 s on 4 vCPUs (AMD EPYC).", "Together these used 27 vCPU-minutes."]}}